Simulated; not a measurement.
{"formula": "AgAu5", "space_group": "Amm2", "property": "plasma frequency and Fermi velocity", "method": {"name": "r²SCAN", "program": "The DFT code and BoltzTraP2 26.3.1", "known_error": "In our tests on 28 metals, its plasma frequencies missed the measured ones by 13% in the median and were mostly too high, most of all in the magnets Fe and FeSn, at 1.7 and 2.6 times the measured."}, "notes": ["BoltzTraP2 interpolated the bands from 351 irreducible k-points. The sums over the Fermi surface are at 300 K, without spin–orbit coupling. The plasma frequency is Drude's, unscreened. All electrons are taken to have one mean free path λ, which isn't calculated. Correlations that make electrons heavier are left out."], "structure": {"cell": {"a": 4.835, "b": 2.878, "c": 15.096}, "sites": [["Ag", "2a", 0, 0, 0], ["Au", "2a", 0, 0, 0.3341], ["Au", "2a", 0, 0, 0.6658], ["Au", "2b", 0.5, 0, 0.1103], ["Au", "2b", 0.5, 0, 0.4444], ["Au", "2b", 0.5, 0, 0.7777]], "relaxed_in": "r²SCAN", "starting_structure": "a calculated one from the Alexandria database"}, "values": {"plasma_frequency_eV": 7.95, "rms_fermi_velocity_1e5_m_per_s": 12.9, "resistivity_times_mean_free_path_1e-16_ohm_m2": 10.2, "lowest_plasma_frequency_eV": 7.79, "highest_plasma_frequency_eV": 8.12, "resistivity_times_mean_free_path_along_best_axis_1e-16_ohm_m2": 9.93, "resistivity_times_mean_free_path_along_worst_axis_1e-16_ohm_m2": 10.7}, "ground_state": {"method": "r²SCAN", "program": "dft", "energy_above_hull_meV_per_atom": 14, "magnetic_order": "none"}, "notes_on_the_results": {"notes": ["The plasma frequency is 8.12 eV along a, 7.94 along b and 7.79 along c, with a root mean square of 7.95. On their own k-mesh, these sums have 0.25 states per eV and atom at the Fermi level.", "The resistivity times λ is 9.93 × 10⁻¹⁶ Ω m² along b, 10.1 along a and 10.7 along c, with a harmonic mean of 10.2."]}, "run_times": {"this_property": ["r²SCAN single point with band energies (6 atoms, 450 k-points, bands at 156 k-points): 54 s on 4 vCPUs (Intel Xeon).", "r²SCAN single point with band energies, 2 runs (6 atoms, 450 k-points): 13 s (bands at 351 k-points) and 23 s (bands at 320 k-points) on 16 vCPUs (Intel Xeon).", "BoltzTraP2, band interpolation and Boltzmann transport, 2 runs (6 atoms, 6 bands): 16 s (351 irreducible k-points) and 18 s (156 irreducible k-points) on 4 vCPUs (AMD EPYC).", "Together these used 15 vCPU-minutes."]}}